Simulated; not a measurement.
{"formula": "C10H14O3", "space_group": "P2_1", "property": "orbital make-up of the electronic states", "method": {"name": "r²SCAN+rVV10, with Löwdin's projections of the states", "program": "our DFT code", "known_error": "In our tests on 61 crystals, our DFT code and VASP agreed within 0.05 eV on a centre and 1 point on a share nine times in ten, but another choice of orbitals often changes a share by 10 to 60% of itself, and typically moves a centre by 0.1 eV, or by 0.3 for an early metal's d and 0.7 for a metal's p."}, "notes": ["Our DFT code projects the states on free atoms' orbitals, made orthogonal by Löwdin's method, and our own script averages over energy, so counts and shares are approximate.", "A shell's centre is the mean energy of the middle 80% of its filled states, over all its element's atoms, and its marks are the means around their 10% and 90% points. Its count includes its share of the bonds, so a formally empty shell has one too.", "What a shell has below the lowest energy that is counted, as in the 2s bands of N, O and F, is left out, so its count can be short.", "Energies are from the valence-band top, and states are counted down to −12 eV. A shell may have gaps between its marks, so its centre is a mean and needn't be a level. Weight in a distant band can pull a mark far out, and the centre too.", "The shares of the highest filled and the lowest empty state are means over any states that are degenerate with them. Those within 0.3 eV can differ, since a flatter band nearby can outweigh that state.", "The rest of the states lies in shells that aren't named, such as most elements' outer s, or in no orbital, as between the atoms.", "The remaining notes are on the crystal's structure and ground state.", "In a crystal of molecules, the gap in r²SCAN+rVV10 was typically 35 to 45% narrower than by G₀W₀ in our tests."], "structure": {"cell": {"a": 7.991, "b": 6.658, "c": 8.338, "beta": 103.17}, "sites": [["C", "2a", 0.0352, 0.002, 0.3385], ["C", "2a", 0.1017, 0.5, 0.9666], ["C", "2a", 0.0969, 0.4084, 0.7996], ["C", "2a", 0.2433, 0.4044, 0.097], ["C", "2a", 0.2645, 0.4952, 0.2683], ["C", "2a", 0.4145, 0.3934, 0.3861], ["C", "2a", 0.4094, 0.4185, 0.0406], ["C", "2a", 0.4172, 0.93, 0.6666], ["C", "2a", 0.4094, 0.4317, 0.8686], ["C", "2a", 0.4355, 0.9302, 0.848], ["H", "2a", 0.0231, 0.9768, 0.0034], ["H", "2a", -0.0288, 0.4364, 0.5431], ["H", "2a", -0.0134, 0.6637, 0.6568], ["H", "2a", 0.0772, 0.2458, 0.804], ["H", "2a", 0.1641, 0.977, 0.3186], ["H", "2a", 0.1228, 0.662, 0.9601], ["H", "2a", 0.1456, 0.4759, 0.311], ["H", "2a", 0.2101, 0.2452, 0.1059], ["H", "2a", 0.2889, 0.6568, 0.2627], ["H", "2a", 0.3243, 0.9512, 1.0201], ["H", "2a", 0.3205, 0.817, 0.614], ["H", "2a", 0.3902, 0.2316, 0.3844], ["H", "2a", 0.3613, 0.076, 0.6223], ["H", "2a", 0.4269, 0.4443, 0.5125], ["O", "2a", 0.2879, 0.949, 0.8947], ["O", "2a", 0.262, 0.434, 0.7539], ["O", "2a", 0.4567, 0.9459, 0.184]], "relaxed_in": "r²SCAN+rVV10", "starting_structure": "a measured one from the Crystallography Open Database"}, "values": {"filled_shells": {"C 2p": {"electrons_per_atom": 2.8, "centre_eV": -4.78, "lower_mark_eV": -9.0, "upper_mark_eV": -1.7}, "H 1s": {"electrons_per_atom": 0.7, "centre_eV": -4.91, "lower_mark_eV": -9.6, "upper_mark_eV": -2.2}, "O 2p": {"electrons_per_atom": 4.6, "centre_eV": -4.3, "lower_mark_eV": -9.0, "upper_mark_eV": -1.0}}, "shares_within_0.3_eV_of_the_valence_band_top_percent": {"C 2p": 62, "O 2p": 30, "H 1s": 7, "the rest": 2}, "shares_within_0.3_eV_of_the_conduction_band_bottom_percent": {"C 2p": 62, "O 2p": 28, "H 1s": 7, "the rest": 4}, "shares_of_the_highest_filled_state_percent": {"C 2p": 69, "O 2p": 21, "H 1s": 8, "the rest": 1}, "shares_of_the_lowest_empty_state_percent": {"C 2p": 58, "O 2p": 30, "H 1s": 8, "the rest": 4}}, "ground_state": {"method": "r²SCAN+rVV10", "program": "our DFT code", "energy_above_hull_meV_per_atom": 125, "magnetic_order": "none"}, "notes_on_the_results": {"notes": ["The remaining notes are on the crystal's structure and ground state.", "Its volume ends 9% smaller and its cell's b ends 7% shorter than in the measured structure from which it began. The calculation leaves out thermal and zero-point expansion."]}, "run_times": {"this_property": ["Our DFT code, r²SCAN+rVV10 single point with density of states (54 atoms, 48 k-points, 441-point k-mesh for the density of states): 2.0 min on 16 vCPUs (AMD EPYC)."]}}